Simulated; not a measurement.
{"formula": "RhPtCuGa", "space_group": "F-43m", "property": "plasma frequency and Fermi velocity", "method": {"name": "r²SCAN", "program": "The DFT code and BoltzTraP2 26.3.1", "known_error": "In our tests on 28 metals, its plasma frequencies missed the measured ones by 13% in the median and were mostly too high, most of all in the magnets Fe and FeSn, at 1.7 and 2.6 times the measured."}, "notes": ["BoltzTraP2 interpolated the bands from 145 irreducible k-points. The sums over the Fermi surface are at 300 K, without spin–orbit coupling. The plasma frequency is Drude's, unscreened. All electrons are taken to have one mean free path λ, which isn't calculated. Correlations that make electrons heavier are left out."], "values": {"plasma_frequency_eV": 5.36, "rms_fermi_velocity_1e5_m_per_s": 6.48, "resistivity_times_mean_free_path_1e-16_ohm_m2": 13.6}, "structure": {"cell": {"a": 5.991}, "sites": [["Rh", "4a", 0, 0, 0], ["Pt", "4b", 0.5, 0.5, 0.5], ["Cu", "4c", 0.25, 0.25, 0.25], ["Ga", "4d", 0.75, 0.75, 0.75]], "relaxed_in": "r²SCAN", "starting_structure": "a calculated one from the Alexandria database"}, "ground_state": {"method": "r²SCAN", "program": "dft", "energy_above_hull_meV_per_atom": 0, "magnetic_order": "none"}, "notes_on_the_results": {"notes": ["On their own k-mesh, these sums have 0.35 states per eV and atom at the Fermi level."]}, "run_times": {"this_property": ["r²SCAN single point with band energies, 3 runs (4 atoms, 9×9×9 k-mesh): from 10 s (bands at 56 k-points) to 16 s (bands at 320 k-points) on 4 vCPUs (AMD EPYC), summing to 37 s.", "BoltzTraP2, band interpolation and Boltzmann transport, 2 runs (4 atoms, 4 bands): 10 s (56 irreducible k-points) and 11 s (145 irreducible k-points) on 4 vCPUs (Intel Xeon).", "Together these used 3.9 vCPU-minutes."]}}